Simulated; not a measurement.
{"formula": "Sc6WO12", "space_group": "R-3", "property": "phonon spectrum", "method": {"name": "harmonic phonons by finite displacements in r²SCAN", "program": "The DFT code for the forces and phonopy 4.13 for the interpolation, with our own scripts for the force constants and sums", "known_error": "In our tests of r²SCAN on insulators without moments, the highest optical frequency at Γ, without any longitudinal shift, was typically 1.3% from the measured one (91 crystals) and the entropy at 298 K 1.2% (62), with nine in ten within about 6 and 4%, but one soft polar mode was 30% too low."}, "notes": ["The force constants are from frozen waves at 4 distinct wavevectors, on a superlattice that is at least 12 Å across.", "The LO–TO splitting is from Born charges and ε∞ found by perturbation theory with r²SCAN.", "The sums over the modes are given whether or not the crystal survives to each temperature, and leave out anharmonicity and thermal expansion.", "An instability between the calculated wavevectors could be missed, as could a weak one to a uniform strain.", "The Debye temperature is that of a Debye spectrum with the same mean frequency, and can lie far from the usual one, which rests on the sound waves.", "The dispersion's lines are in the reciprocal axes of the conventional cell, and run from Γ up to the wave that doubles the primitive cell. A point with * is interpolated, which is least sure for the lowest branches, and can make a real mode imaginary. At ζ = 0 the longitudinal modes have their shift for that direction.", "Wavevectors q are in the reciprocal axes of the conventional cell. After ≡ comes the shortest equivalent one.", "The values leave out spin–orbit coupling.", "The remaining notes are on the crystal's structure and ground state.", "In a wide-gap oxide of Ti, V, Nb, Ta, Mo or W, the gap in r²SCAN is typically 0 to 15% below the measured edge of absorption, by our tests."], "values": {"has_imaginary_modes": false, "highest_frequency_cm-1": 843, "optical_frequencies_at_gamma_cm-1": [135, 135, 154, 154, 163, 181, 183, 183, 188, 222, 226, 226, 257, 264, 264, 264, 264, 266, 298, 298, 322, 348, 350, 357, 357, 370, 370, 377, 384, 384, 395, 395, 413, 429, 429, 434, 455, 464, 464, 475, 475, 495, 530, 567, 581, 581, 611, 611, 628, 628, 630, 707, 707, 840], "frequencies_at_zone_boundary_cm-1": {"q = (0, 1/2, 1) ≡ (1/2, 1/2, 0)": [74, 96, 107, 121, 145, 155, 163, 164, 171, 177, 186, 211, 219, 225, 233, 243, 247, 268, 270, 280, 281, 297, 308, 319, 340, 348, 355, 356, 360, 366, 370, 380, 387, 393, 400, 425, 433, 435, 450, 457, 460, 486, 489, 495, 505, 552, 570, 585, 589, 591, 635, 665, 673, 681, 707, 753, 840], "q = (0, 0, 3/2) ≡ (0, 1, 1/2)": [78, 91, 91, 120, 129, 143, 143, 179, 179, 206, 206, 206, 206, 226, 233, 233, 246, 246, 272, 276, 288, 293, 293, 334, 334, 340, 345, 345, 376, 378, 388, 388, 390, 398, 398, 404, 428, 442, 442, 464, 464, 469, 481, 481, 540, 562, 562, 584, 584, 596, 609, 653, 706, 706, 726, 726, 839], "q = (1/2, 0, 1/2)": [92, 102, 113, 123, 126, 145, 154, 155, 160, 179, 187, 198, 203, 237, 238, 254, 257, 270, 276, 286, 288, 297, 307, 325, 332, 344, 350, 357, 358, 362, 377, 380, 395, 402, 416, 416, 424, 427, 450, 464, 475, 479, 483, 490, 530, 543, 568, 583, 597, 599, 627, 628, 669, 689, 721, 744, 841]}, "dispersion_cm-1": {"(ζ, 0, 0)": {"ζ = 0": [0, 0, 0, 135, 147, 154, 154, 163, 181, 183, 188, 222, 222, 226, 226, 257, 264, 264, 264, 266, 280, 298, 322, 324, 348, 350, 357, 357, 370, 377, 384, 384, 387, 395, 413, 414, 429, 429, 434, 455, 464, 475, 475, 495, 530, 567, 575, 581, 600, 611, 611, 628, 630, 707, 707, 771, 840], "ζ = 3/4*": [88, 104, 107, 127, 131, 146, 155, 163, 170, 190, 190, 210, 216, 230, 240, 243, 247, 259, 275, 283, 284, 291, 307, 315, 332, 345, 349, 358, 364, 371, 376, 382, 394, 398, 407, 407, 431, 438, 446, 460, 469, 474, 480, 499, 507, 560, 563, 585, 592, 595, 632, 656, 668, 687, 716, 749, 842], "ζ = 3/2": [74, 96, 107, 121, 145, 155, 163, 164, 171, 177, 186, 211, 219, 225, 233, 243, 247, 268, 270, 280, 281, 297, 308, 319, 340, 348, 355, 356, 360, 366, 370, 380, 387, 393, 400, 425, 433, 435, 450, 457, 460, 486, 489, 495, 505, 552, 570, 585, 589, 591, 635, 665, 673, 681, 707, 753, 840]}, "(ζ, ζ, 0)": {"ζ = 0": [0, 0, 0, 135, 147, 154, 154, 163, 181, 183, 188, 222, 222, 226, 226, 257, 264, 264, 264, 266, 280, 298, 322, 324, 348, 350, 357, 357, 370, 377, 384, 384, 387, 395, 413, 414, 429, 429, 434, 455, 464, 475, 475, 495, 530, 567, 575, 581, 600, 611, 611, 628, 630, 707, 707, 771, 840], "ζ = 1/3*": [64, 93, 106, 123, 142, 152, 161, 166, 167, 179, 191, 203, 215, 226, 236, 242, 257, 263, 265, 275, 286, 300, 314, 326, 333, 343, 347, 352, 361, 368, 377, 383, 395, 403, 409, 419, 429, 437, 446, 456, 462, 477, 487, 496, 513, 548, 571, 580, 592, 597, 631, 652, 666, 692, 704, 758, 843], "ζ = 1/2": [74, 96, 107, 121, 145, 155, 163, 164, 171, 177, 186, 211, 219, 225, 233, 243, 247, 268, 270, 280, 281, 297, 308, 319, 340, 348, 355, 356, 360, 366, 370, 380, 387, 393, 400, 425, 433, 435, 450, 457, 460, 486, 489, 495, 505, 552, 570, 585, 589, 591, 635, 665, 673, 681, 707, 753, 840]}, "(0, 0, ζ)": {"ζ = 0": [0, 0, 0, 135, 135, 154, 154, 167, 181, 183, 183, 189, 222, 226, 226, 264, 264, 264, 264, 265, 266, 298, 298, 342, 350, 357, 357, 370, 370, 377, 384, 384, 395, 395, 412, 429, 429, 429, 455, 464, 464, 475, 475, 495, 519, 567, 581, 581, 592, 611, 611, 628, 628, 707, 707, 744, 840], "ζ = 3/4*": [107, 109, 109, 137, 138, 138, 156, 156, 169, 184, 184, 213, 213, 213, 240, 249, 249, 256, 275, 275, 289, 306, 306, 331, 346, 346, 350, 357, 357, 372, 372, 374, 386, 403, 403, 410, 431, 431, 455, 455, 476, 485, 489, 489, 502, 566, 566, 583, 600, 600, 608, 659, 659, 687, 730, 730, 840], "ζ = 3/2": [78, 91, 91, 120, 129, 143, 143, 179, 179, 206, 206, 206, 206, 226, 233, 233, 246, 246, 272, 276, 288, 293, 293, 334, 334, 340, 345, 345, 376, 378, 388, 388, 390, 398, 398, 404, 428, 442, 442, 464, 464, 469, 481, 481, 540, 562, 562, 584, 584, 596, 609, 653, 706, 706, 726, 726, 839]}}, "density_of_states": {"bin_width_cm-1": 50, "percent_of_modes": [0, 3, 7, 9, 9, 10, 8, 12, 10, 9, 3, 7, 4, 3, 3, 1, 2]}, "mean_frequency_cm-1": 377, "mean_frequency_by_element_cm-1": {"Sc": 275, "W": 185, "O": 444}, "debye_temperature_of_the_mean_frequency_K": 723, "widest_gap_cm-1": 67, "branch_groups": [{"branches": 56, "range_cm-1": [0, 771], "kinetic_energy_percent": {"O": 63, "Sc": 32}}, {"branches": 1, "range_cm-1": [838, 843], "kinetic_energy_percent": {"O": 99}}], "zero_point_energy_meV_per_atom": 70.1, "vibrational_free_energy_meV_per_atom": {"50 K": 70, "100 K": 69, "200 K": 62, "298 K": 48, "600 K": -31, "1000 K": -190}, "vibrational_entropy_J_per_K_mol_atoms": {"50 K": 0.7, "100 K": 3.3, "200 K": 10.5, "298 K": 17.1, "600 K": 31.9, "1000 K": 44.0}, "isochoric_heat_capacity_J_per_K_mol_atoms": {"50 K": 1.8, "100 K": 6.4, "200 K": 14.4, "298 K": 18.7, "600 K": 23.0, "1000 K": 24.2}, "isochoric_specific_heat_at_298_K_J_per_g_K": 0.551, "mean_on_site_force_constant_N_per_m": {"Sc": 244, "W": 570, "O": 214}, "rms_displacement_along_one_axis_at_298_K_Å": {"Sc": 0.07, "W": 0.054, "O": 0.078}, "rms_displacement_along_one_axis_at_0_K_Å": {"Sc": 0.042, "W": 0.026, "O": 0.055}, "rms_displacement_by_axis_at_298_K_Å": {"Sc": {"c": 0.067, "perpendicular to c": 0.071}, "W": {"c": 0.054, "perpendicular to c": 0.054}, "O": {"c": 0.074, "perpendicular to c": 0.08}}}, "measured": ["Measured: standard entropy 351 J/(mol K).", "Measured: standard entropy 351 J/(mol K), or 18.5 J/(K·mol of atoms)."], "structure": {"cell": {"a": 9.242, "c": 8.728}, "sites": [["Sc", "18f", 0.0331, 0.2498, 0.639], ["W", "3a", 0, 0, 0], ["O", "18f", 0.0243, 0.1848, 0.8796], ["O", "18f", 0.0242, 0.2169, 0.3945]], "relaxed_in": "r²SCAN", "starting_structure": "a calculated one from the Materials Cloud three-dimensional crystals database, as copied in the data set Massive Atomic Diversity"}, "ground_state": {"method": "r²SCAN", "program": "dft", "energy_above_hull_meV_per_atom": 0, "magnetic_order": "none"}, "notes_on_the_results": {"notes": ["The optical frequencies at Γ are without the shift of the longitudinal modes, which takes none above the highest.", "The zone's boundary is listed only where a wave doubles the cell. The softest mode there has 60% of its kinetic energy on Sc and 40% on O, and moves the atoms mostly perpendicular to c. O moves furthest."]}, "run_times": {"this_property": ["r²SCAN single point, 21 runs (19 atoms, 4×4×4 k-mesh): 9 to 40 s each on 4 vCPUs (AMD EPYC), summing to 11 min.", "r²SCAN single point, 71 runs (38 atoms, 32 k-points): 16 to 31 s each on 16 vCPUs (AMD EPYC), summing to 25 min.", "r²SCAN DFPT permittivity and Born charges with their ground state (19 atoms, 54 k-points, further k-points of its own for the field's response): 11 s on 16 vCPUs (AMD EPYC).", "phonopy, phonon spectrum and thermal properties from given force constants (19 atoms): 5 s on 4 vCPUs (AMD EPYC).", "phonopy, phonon density of states from given force constants (19 atoms): 3 s on 4 vCPUs (AMD EPYC).", "phonopy, phonon dispersion from given force constants (19 atoms): 2 s on 4 vCPUs (AMD EPYC).", "Together these used 7.4 vCPU-hours."]}}